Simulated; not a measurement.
{"formula": "In2Te2S", "space_group": "I4_1md", "property": "refractive index and optical absorption", "method": {"name": "r²SCAN+rVV10 by independent particles, moved to HSE06's gap, without excitons, local fields, phonons or spin–orbit coupling", "program": "dft", "known_error": "In our tests on 54 crystals with direct gaps over 1.2 eV, it missed the refractive index measured below the gap by 3% on average, while Abbe numbers were about a quarter too high, and absorption near the edge was often only half the measured."}, "notes": ["If p, d or f levels of Te form a band edge, spin–orbit coupling mixes them, which can shrink the spread between polarisations.", "The onsets share the error of HSE06's gap. In our tests on 150 semiconductors to which it gave 1 to 4 eV, HSE06 missed the measured gap by 0.3 eV on average, and was up to about 1 eV too narrow in ionic ones.", "The remaining notes are on the crystal's structure and ground state.", "The gap in r²SCAN+rVV10 is typically 20 to 30% too narrow, by our tests."], "caution": "Some of these results are doubtful; see the notes after them.", "structure": {"cell": {"a": 7.837, "c": 12.942}, "sites": [["In", "8b", 0, 0.2445, 0], ["Te", "8b", 0, 0.2363, 0.2163], ["S", "4a", 0, 0, 0.6443]], "relaxed_in": "r²SCAN+rVV10", "starting_structure": "a calculated one from the Alexandria database"}, "values": {"refractive_index_at_long_wavelengths": 2.46, "electronic_permittivity": 6.05, "refractive_index_at_589_nm": 2.89, "refractive_index_at_589_nm_by_polarisation": {"across c": 2.99, "along c": 2.69}, "birefringence_at_long_wavelengths": 0.027, "birefringence_at_589_nm": 0.297, "abbe_number": null, "onset_of_direct_absorption_at_1_per_μm_eV": 1.96, "onset_above_band_gap_eV": 0.06, "onset_of_direct_absorption_at_10_per_μm_eV": 3.0, "direct_absorption_at_589_nm_per_μm": 2.4, "efficiency_of_an_ideal_solar_cell_0.5_μm_thick_by_direct_absorption_percent": 22.7}, "ground_state": {"method": "r²SCAN+rVV10", "program": "dft", "energy_above_hull_meV_per_atom": 126, "magnetic_order": "none"}, "notes_on_the_results": {"notes": ["Every transition is moved up by 0.43 eV, which makes the least direct gap 1.91 eV, as in HSE06. That is also its band gap.", "The transition across r²SCAN+rVV10's least direct gap, at Γ, is allowed: its Kane energy 2|p|²/m is 3.12 eV, as a mean over polarisations (4.7 across c and 0.00 along c). That is summed over the 2 transitions within about 0.03 eV of the lowest.", "Some polarisation reaches 1 per μm at 1.94 eV, and at 2.52 eV all of them do, a spread of 0.59 eV. By axis, it is first reached at 1.94 eV across c and 2.52 eV along c.", "Up to 9 eV, the mean ε₂, smoothed, has peaks of 7.4 at 4.4 eV and 11 at 5.2 eV.", "Light of 589 nm lies above the direct gap, so the index there is the real part of a complex one, which we haven't tested and which can change fast with the wavelength. The mean index doesn't rise from 656 nm to 486, where it is 2.76 and 2.76, so it has no Abbe number.", "Sunlight (AM1.5G) offers 16.8 mA/cm² above the band gap of 1.91 eV, of which a film 500 nm thick on a mirror, with no reflection at its front, absorbs 15.4. With only the radiative loss of a perfect absorber with that gap, a film's efficiency would be 22.7%.", "Spin–orbit coupling, which is left out, narrows the least direct gap by 0.12 eV, and may move the onsets by as much.", "The remaining notes are on the crystal's structure and ground state.", "Another structure of this formula, one from Alexandria in space group C2/m, lies 61 meV per atom below the crystal."]}, "run_times": {"this_property": ["HSE06 single point with band energies (10 atoms, 75 k-points, bands at 2 k-points): 57 s on 16 vCPUs (AMD EPYC).", "r²SCAN+rVV10 single point with independent-particle optics, 2 runs (10 atoms, 75 k-points): 52 s (1 k-point for the optics, 18 empty bands) and 7.2 min (67 empty bands) on 4 vCPUs (AMD EPYC).", "Together these used 48 vCPU-minutes."]}}